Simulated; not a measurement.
{"formula": "NaPr2RuO6", "space_group": "P2_1/c", "property": "magnetic ground state among collinear orders", "method": {"name": "r²SCAN", "program": "our DFT code", "known_error": "On insulators without a U in our tests, it told rightly whether a magnet has a net moment or is an antiferromagnet in 124 of 135, missed measured ordered moments by 0.4 μB on average, and gave an order to 9 of 22 that really have none. Its competing phases and elements may have used one too. Put on one zero, their energies agreed within 0.13 meV per atom in nine of ten, but about one magnetic run in fifty ended in another state."}, "notes": ["The moments are spins alone, and a site's is that within a sphere whose radius is about 0.4 of its atom's shortest bond. That holds only a third to three quarters of a 4d or 5d ion's spin.", "A label such as O1 counts that element's sites, in the structure's order.", "Pr is calculated as trivalent, with its 4f electrons held in the core, so their moment and levels are left out. Its PAW file is pslibrary's, regenerated with an added f projector that was set by agreement with VASP.", "Pr's filled 4f level can really lie above the anions' bands, and narrow the gap greatly."], "caution": "Some of these results are doubtful; see the notes after them.", "structure": {"cell": {"a": 5.538, "b": 5.943, "c": 9.63, "beta": 124.28}, "sites": [["Na", "2a", 0, 0, 0], ["Pr", "4e", 0.2283, 0.0708, 0.7476], ["Ru", "2d", 0.5, 0, 0.5], ["O", "4e", 0.1616, 0.1744, 0.4509], ["O", "4e", 0.27, 0.7205, 0.4374], ["O", "4e", 0.3787, 0.0425, 0.2685]], "relaxed_in": "r²SCAN", "starting_structure": "a measured one from the Crystallography Open Database"}, "values": {"magnetic_order_without_4f_moments": "antiferromagnetic", "kind_of_order_is_decided_in_this_method": true, "net_moment_without_4f_moments_μB_per_formula_unit": 0.0, "site_moments_without_4f_moments_μB": {"Ru": [1.59, -1.59], "O1": [0.12, -0.12], "O2": [0.11, -0.11], "O3": [0.11, -0.11]}, "list_of_orders": [{"order": "the ground state's order (spins opposed in none of the Ru–Ru pairs at 5.54 Å, all at 5.66 Å and none at 5.94 Å)", "energy_meV_per_magnetic_atom": -9.9}, {"order": "spins opposed in none of the Ru–Ru pairs at 5.54 Å, half at 5.66 Å and all at 5.94 Å", "energy_meV_per_magnetic_atom": -9.6}, {"order": "spins opposed in all of the Ru–Ru pairs at 5.54 Å, half at 5.66 Å and all at 5.94 Å", "energy_meV_per_magnetic_atom": -9.4}, {"order": "spins opposed in all of the Ru–Ru pairs at 5.54 Å, none at 5.66 Å and none at 5.94 Å", "energy_meV_per_magnetic_atom": -6.2}, {"order": "parallel spins", "energy_meV_per_magnetic_atom": 0}]}, "ground_state": {"method": "r²SCAN", "program": "our DFT code", "energy_above_hull_meV_per_atom": 0}, "notes_on_the_results": {"notes": ["By their coarse meshes of k-points, the list's energies can be several meV off.", "Spins are parallel out to 5.54 Å, and opposed in all of the Ru–Ru pairs at 5.66 Å and in all at 5.71 Å. The spins form alternating (001) layers, 4.0 Å apart.", "This is the lowest state found from nine collinear starts. The list's distances and energies, per Ru, are from rougher runs with fewer k-points, on the structure relaxed from parallel spins. With the full k-points, and relaxed only where that promised a gain, this state lies 9.8 meV per Ru below parallel spins. Relaxing this order promised next to no gain, so its structure is the one to which the parallel start relaxed. The list leaves out further states, from −5.3 up.", "Without a U, the gap in r²SCAN of a compound with moments on an open d shell can be several times too narrow.", "The ground state leaves out spin–orbit coupling, which is strong on Ru, and can change or remove the moments, and with them the order and any gap."]}}